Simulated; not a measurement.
{"formula": "Cs2W3O9(TeO3)", "space_group": "P6_3", "property": "relaxed structure and ground state", "method": {"name": "r²SCAN+D3", "program": "dft", "in_general": "The crystal is relaxed with density functional theory in a plane-wave PAW code, using r²SCAN+D3, with spin. That is r²SCAN, a meta-GGA functional, with the D3(BJ) correction for dispersion forces. DFT starts from a learned potential's guess (PET-MAD or PET-OMat) where that lies near the starting structure, and from the starting structure too where the guess goes far. A few collinear magnetic orders are tried wherever a moment survives, and the relaxation keeps the starting symmetry unless such an order lowers it. All this is at 0 K, for perfectly ordered crystals, without zero-point energy, spin–orbit coupling or a Hubbard U. D3 adds an attraction between pairs of atoms, whose strength goes by their elements and their numbers of neighbours. It is used with Becke–Johnson damping and without its three-body term. D4 has one, but its pair terms differ too, since they depend on charges and have other fitted numbers. In the binding between layers, chains or molecules, that difference outweighed the triples in about half of 38 crystals that we compared. For some elements the pairs' strength can change abruptly with the number of neighbours, which put steps of up to 75 meV per atom in the energies of their measured crystals as we scaled the cells. Such steps turned up with Cr, Mn, Fe, Co, Ni, Ge, Mo, Tc, Ru, Pd, In, Sn, W, Re, Tl and Pb, though seldom with some of them."}, "notes": ["The dispersion term of r²SCAN+D3 can change abruptly with an atom's number of neighbours. As we scaled measured crystals' cells, this put steps of up to 8 meV per atom in the energies of some with W. We didn't check this crystal or its elements' references for such a step. One could make its cell and energy wrong."], "values": {"volume_Å3_per_atom": 15.99, "density_g_per_cm3": 6.56, "formation_energy_eV_per_atom": -2.202, "band_gap_eV": 3.18, "least_direct_gap_eV": 3.18, "magnetic_order": "none"}, "structure": {"cell": {"a": 7.326, "c": 12.383}, "sites": [["Cs", "2b", "1/3", "2/3", 0], ["Cs", "2b", "1/3", "2/3", 0.358], ["W", "6c", 0.1472, 0.3383, 0.6644], ["Te", "2a", 0, 0, 0.4263], ["O", "6c", 0.0898, 0.5483, 0.6274], ["O", "6c", 0.122, 0.2485, 0.1737], ["O", "6c", 0.1266, 0.8657, 0.4993], ["O", "6c", 0.1944, 0.3873, 0.8024]], "relaxed_in": "r²SCAN+D3", "starting_structure": "a measured one from the Crystallography Open Database", "before_relaxation": {"space_group": "P6_3", "cell": {"a": 7.328, "c": 12.408}, "sites": [["Cs", "2b", "1/3", "2/3", 0], ["Cs", "2b", "1/3", "2/3", 0.3569], ["W", "6c", 0.1459, 0.3387, 0.6635], ["Te", "2a", 0, 0, 0.4269], ["O", "6c", 0.0883, 0.5483, 0.6253], ["O", "6c", 0.1226, 0.2493, 0.1731], ["O", "6c", 0.1284, 0.8664, 0.4988], ["O", "6c", 0.1942, 0.39, 0.8012]]}}, "measured": ["Measured at an unlisted temperature: a = 7.328 Å and c = 12.408 Å (Zhao et al., Crystal Growth & Design, 2015; COD 4513481). The relaxed volume is 0.3% smaller. In the measured cell, the relaxed fractional coordinates put every atom within 0.03 Å of its measured place."], "notes_on_the_results": {"notes": ["Relaxed Cs₂W₃O₉(TeO₃): space group P6_3, 36 atoms in the primitive cell, 15.99 Å³ per atom, 6.56 g/cm³", "Neighbours: Cs1 has 15 O at 3.02 to 3.72 Å. Cs2 has 15 O (3 at 3.11 and 12 at 3.50 to 3.75 Å) [3 more O at 3.92 Å]. W has 6 O at 1.74 to 2.11 Å [WO₆ octahedron, uneven bonds, angles 80 to 100°]. Te has 3 O at 1.89 Å [TeO₃ trigonal pyramid]. O1 has 2 W at 1.84 and 2.02 Å (139° apart) and 1 Cs at 3.11 Å. O2 has 2 W at 1.83 and 2.03 Å (149° apart) and 2 Cs at 3.42 and 3.50 Å. O3 has 1 Te at 1.89 Å, 1 W at 2.11 Å (Te–O–W 132°) and 3 Cs (1 at 3.11, 1 at 3.66 and 1 at 3.72 Å). O4 has 1 W at 1.74 Å and 3 Cs (1 at 3.02, 1 at 3.74 and 1 at 3.75 Å). The shortest W–W distance is 3.62 Å.", "Formation energy: −2.202 eV per atom, from bcc Cs (space group Im-3m), bcc W (space group Im-3m), trigonal Te (space group P3_121) and O₂ molecules.", "Magnetism: no moments survive from a start with parallel spins.", "Band gap (r²SCAN+D3): 3.18 eV, direct, at Γ. The valence bands are as high at K, to within 0.01 eV."]}, "run_times": {"this_calculation": ["The learned potential PET-MAD, first guess at the structure, which DFT may not use (36 atoms): 14 s on 4 vCPUs (Intel Xeon).", "r²SCAN+D3 single point (36 atoms, 18 k-points, spin-polarised): 1.8 min on 4 vCPUs (Intel Xeon).", "r²SCAN+D3 single point (36 atoms, 75 k-points): 18 s on 16 vCPUs (Intel Xeon).", "r²SCAN+D3 relaxation (36 atoms, 18 k-points, 7 steps): 21 s on 16 vCPUs (AMD EPYC).", "r²SCAN+D3 single point with band energies, 2 runs (36 atoms, 32 k-points): 14 s (bands at 24 k-points) and 39 s (bands at 9 k-points) on 16 vCPUs.", "s-dftd3, D3 dispersion energies at several volumes (36 atoms): 1 s on 4 vCPUs (Intel Xeon).", "Together these used 33 vCPU-minutes."]}}